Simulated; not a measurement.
{"series": "on bare GaAs(110): HfL₄ dissociates at its bond to L", "what_changes": "the ligand L", "about": "These values are gathered from the members' own records, and the series may have further members that aren't given here. A pair of members is compared in the methods that have both. The methods disagree on it if two put it in opposite orders, each by more than any stated margin, and it's otherwise too close to tell if one is within that margin. Signs are counted likewise. A percentage is null where the mean size is within the margin. Agreement between methods doesn't show that they're right.", "quantities": [{"quantity": "the barrier from the lowest earlier minimum on the surface to the saddle, in eV", "methods_and_checks": ["Plane-wave PAW DFT on slabs in the DFT code, with no zero-point terms. A learned potential proposed the structures, r²SCAN+rVV10 converged them, and any other method is a single point on those. This sort of step missed our check against measurements. Against 2 measured activation energies of water's and methanol's sticking on Si(001), with zero-point terms added, r²SCAN+rVV10 was off by 0.45 eV on average (123% of their mean size), and too low in each. On the same structures the error was 0.27 eV (74%) in HSE06-D3(BJ), 0.33 eV (92%) in rev-vdW-DF2, 0.15 eV (40%) in RPBE. An apparent activation energy of sticking is only a rough measure of the saddle's energy from the gas. No precursor was checked. RPBE has no dispersion term, so can put a state that dispersion binds, as it does a large adsorbed molecule, far too high. The methods' agreement is therefore also counted without it."], "members": [{"member": "Cl", "r²SCAN+rVV10": 0.47, "HSE06-D3(BJ)": 0.45, "rev-vdW-DF2": 0.42, "RPBE": 0.34, "ωB97M-V": 0.47}, {"member": "NMe₂", "note": "Its own record lists a doubt. Its saddle is very loose, or another motion's.", "r²SCAN+rVV10": 0.93, "HSE06-D3(BJ)": 0.86, "rev-vdW-DF2": 0.71, "RPBE": 0.18, "ωB97M-V": 1.01}], "agreement": {"margin": 0.03, "all methods but RPBE": {"on_each_member's_sign": {"agree": 2, "disagree": 0}, "on_each_pair's_order": {"agree": 1, "disagree": 0}}, "all methods": {"on_each_member's_sign": {"agree": 2, "disagree": 0}, "on_each_pair's_order": {"agree": 0, "disagree": 1}}, "HSE06-D3(BJ) against r²SCAN+rVV10": {"on_each_member's_sign": {"agree": 2, "disagree": 0}, "on_each_pair's_order": {"agree": 1, "disagree": 0}, "mean_difference": -0.045, "mean_absolute_difference_as_percent_of_the_mean_size": 6.4, "mean_absolute_difference_in_changes_between_members_as_percent_of_their_mean_size": 10.9}, "rev-vdW-DF2 against r²SCAN+rVV10": {"on_each_member's_sign": {"agree": 2, "disagree": 0}, "on_each_pair's_order": {"agree": 1, "disagree": 0}, "mean_difference": -0.135, "mean_absolute_difference_as_percent_of_the_mean_size": 19.3, "mean_absolute_difference_in_changes_between_members_as_percent_of_their_mean_size": 37.0}, "ωB97M-V against r²SCAN+rVV10": {"on_each_member's_sign": {"agree": 2, "disagree": 0}, "on_each_pair's_order": {"agree": 1, "disagree": 0}, "mean_difference": 0.04, "mean_absolute_difference_as_percent_of_the_mean_size": 5.7, "mean_absolute_difference_in_changes_between_members_as_percent_of_their_mean_size": 17.4}, "RPBE against r²SCAN+rVV10": {"on_each_member's_sign": {"agree": 2, "disagree": 0}, "on_each_pair's_order": {"agree": 0, "disagree": 1}, "mean_difference": -0.44, "mean_absolute_difference_as_percent_of_the_mean_size": 62.9, "mean_absolute_difference_in_changes_between_members_as_percent_of_their_mean_size": 134.8}}}, {"quantity": "the largest rise on the whole way from the reactants to the products, any desorption included, in eV", "methods_and_checks": ["Plane-wave PAW DFT on slabs in the DFT code, with no zero-point terms. A learned potential proposed the structures, r²SCAN+rVV10 converged them, and any other method is a single point on those. This sort of step missed our check against measurements. Against 2 measured activation energies of water's and methanol's sticking on Si(001), with zero-point terms added, r²SCAN+rVV10 was off by 0.45 eV on average (123% of their mean size), and too low in each. On the same structures the error was 0.27 eV (74%) in HSE06-D3(BJ), 0.33 eV (92%) in rev-vdW-DF2, 0.15 eV (40%) in RPBE. An apparent activation energy of sticking is only a rough measure of the saddle's energy from the gas. No precursor was checked. RPBE has no dispersion term, so can put a state that dispersion binds, as it does a large adsorbed molecule, far too high. The methods' agreement is therefore also counted without it."], "members": [{"member": "Cl", "r²SCAN+rVV10": 0.47, "HSE06-D3(BJ)": 0.45, "rev-vdW-DF2": 0.42, "RPBE": 0.63, "ωB97M-V": 0.47}, {"member": "NMe₂", "note": "Its own record lists a doubt. Its saddle is very loose, or another motion's.", "r²SCAN+rVV10": 0.93, "HSE06-D3(BJ)": 0.86, "rev-vdW-DF2": 0.71, "RPBE": 1.05, "ωB97M-V": 1.01}], "agreement": {"margin": 0.03, "all methods but RPBE": {"on_each_member's_sign": {"agree": 2, "disagree": 0}, "on_each_pair's_order": {"agree": 1, "disagree": 0}}, "all methods": {"on_each_member's_sign": {"agree": 2, "disagree": 0}, "on_each_pair's_order": {"agree": 1, "disagree": 0}}, "HSE06-D3(BJ) against r²SCAN+rVV10": {"on_each_member's_sign": {"agree": 2, "disagree": 0}, "on_each_pair's_order": {"agree": 1, "disagree": 0}, "mean_difference": -0.045, "mean_absolute_difference_as_percent_of_the_mean_size": 6.4, "mean_absolute_difference_in_changes_between_members_as_percent_of_their_mean_size": 10.9}, "rev-vdW-DF2 against r²SCAN+rVV10": {"on_each_member's_sign": {"agree": 2, "disagree": 0}, "on_each_pair's_order": {"agree": 1, "disagree": 0}, "mean_difference": -0.135, "mean_absolute_difference_as_percent_of_the_mean_size": 19.3, "mean_absolute_difference_in_changes_between_members_as_percent_of_their_mean_size": 37.0}, "ωB97M-V against r²SCAN+rVV10": {"on_each_member's_sign": {"agree": 2, "disagree": 0}, "on_each_pair's_order": {"agree": 1, "disagree": 0}, "mean_difference": 0.04, "mean_absolute_difference_as_percent_of_the_mean_size": 5.7, "mean_absolute_difference_in_changes_between_members_as_percent_of_their_mean_size": 17.4}, "RPBE against r²SCAN+rVV10": {"on_each_member's_sign": {"agree": 2, "disagree": 0}, "on_each_pair's_order": {"agree": 1, "disagree": 0}, "mean_difference": 0.14, "mean_absolute_difference_as_percent_of_the_mean_size": 20.0, "mean_absolute_difference_in_changes_between_members_as_percent_of_their_mean_size": 8.7}}}, {"quantity": "the saddle's energy from the gas, in eV", "methods_and_checks": ["Plane-wave PAW DFT on slabs in the DFT code, with no zero-point terms. A learned potential proposed the structures, r²SCAN+rVV10 converged them, and any other method is a single point on those. This sort of step missed our check against measurements. Against 2 measured activation energies of water's and methanol's sticking on Si(001), with zero-point terms added, r²SCAN+rVV10 was off by 0.45 eV on average (123% of their mean size), and too low in each. On the same structures the error was 0.27 eV (74%) in HSE06-D3(BJ), 0.33 eV (92%) in rev-vdW-DF2, 0.15 eV (40%) in RPBE. An apparent activation energy of sticking is only a rough measure of the saddle's energy from the gas. No precursor was checked. RPBE has no dispersion term, so can put a state that dispersion binds, as it does a large adsorbed molecule, far too high. The methods' agreement is therefore also counted without it."], "members": [{"member": "Cl", "r²SCAN+rVV10": -0.7, "HSE06-D3(BJ)": -1.07, "rev-vdW-DF2": -0.46, "RPBE": 0.54, "ωB97M-V": -0.81}, {"member": "NMe₂", "note": "Its own record lists a doubt. Its saddle is very loose, or another motion's.", "r²SCAN+rVV10": -1.12, "HSE06-D3(BJ)": -1.41, "rev-vdW-DF2": -0.75, "RPBE": 1.05, "ωB97M-V": -1.21}], "agreement": {"margin": 0.03, "all methods but RPBE": {"on_each_member's_sign": {"agree": 2, "disagree": 0}, "on_each_pair's_order": {"agree": 1, "disagree": 0}}, "all methods": {"on_each_member's_sign": {"agree": 0, "disagree": 2}, "on_each_pair's_order": {"agree": 0, "disagree": 1}}, "HSE06-D3(BJ) against r²SCAN+rVV10": {"on_each_member's_sign": {"agree": 2, "disagree": 0}, "on_each_pair's_order": {"agree": 1, "disagree": 0}, "mean_difference": -0.33, "mean_absolute_difference_as_percent_of_the_mean_size": 36.3, "mean_absolute_difference_in_changes_between_members_as_percent_of_their_mean_size": 19.0}, "rev-vdW-DF2 against r²SCAN+rVV10": {"on_each_member's_sign": {"agree": 2, "disagree": 0}, "on_each_pair's_order": {"agree": 1, "disagree": 0}, "mean_difference": 0.305, "mean_absolute_difference_as_percent_of_the_mean_size": 33.5, "mean_absolute_difference_in_changes_between_members_as_percent_of_their_mean_size": 31.0}, "ωB97M-V against r²SCAN+rVV10": {"on_each_member's_sign": {"agree": 2, "disagree": 0}, "on_each_pair's_order": {"agree": 1, "disagree": 0}, "mean_difference": -0.1, "mean_absolute_difference_as_percent_of_the_mean_size": 11.0, "mean_absolute_difference_in_changes_between_members_as_percent_of_their_mean_size": 4.8}, "RPBE against r²SCAN+rVV10": {"on_each_member's_sign": {"agree": 0, "disagree": 2}, "on_each_pair's_order": {"agree": 0, "disagree": 1}, "mean_difference": 1.71, "mean_absolute_difference_as_percent_of_the_mean_size": 187.4, "mean_absolute_difference_in_changes_between_members_as_percent_of_their_mean_size": 221.4}}}, {"quantity": "the adsorption energy, in eV", "methods_and_checks": ["Plane-wave PAW DFT on slabs in the DFT code, with no zero-point terms. A learned potential proposed the structures, r²SCAN+rVV10 converged them, and any other method is a single point on those. This sort of step missed our check against measurements. Against 2 measured activation energies of water's and methanol's sticking on Si(001), with zero-point terms added, r²SCAN+rVV10 was off by 0.45 eV on average (123% of their mean size), and too low in each. On the same structures the error was 0.27 eV (74%) in HSE06-D3(BJ), 0.33 eV (92%) in rev-vdW-DF2, 0.15 eV (40%) in RPBE. An apparent activation energy of sticking is only a rough measure of the saddle's energy from the gas. No precursor was checked. RPBE has no dispersion term, so can put a state that dispersion binds, as it does a large adsorbed molecule, far too high. The methods' agreement is therefore also counted without it."], "members": [{"member": "Cl", "r²SCAN+rVV10": -1.18, "HSE06-D3(BJ)": -1.52, "rev-vdW-DF2": -0.88, "RPBE": 0.2, "ωB97M-V": -1.28}, {"member": "NMe₂", "note": "Its own record lists a doubt.", "r²SCAN+rVV10": -2.05, "HSE06-D3(BJ)": -2.27, "rev-vdW-DF2": -1.46, "RPBE": 0.86, "ωB97M-V": -2.22}], "agreement": {"margin": 0.03, "all methods but RPBE": {"on_each_member's_sign": {"agree": 2, "disagree": 0}, "on_each_pair's_order": {"agree": 1, "disagree": 0}}, "all methods": {"on_each_member's_sign": {"agree": 0, "disagree": 2}, "on_each_pair's_order": {"agree": 0, "disagree": 1}}, "HSE06-D3(BJ) against r²SCAN+rVV10": {"on_each_member's_sign": {"agree": 2, "disagree": 0}, "on_each_pair's_order": {"agree": 1, "disagree": 0}, "mean_difference": -0.28, "mean_absolute_difference_as_percent_of_the_mean_size": 17.3, "mean_absolute_difference_in_changes_between_members_as_percent_of_their_mean_size": 13.8}, "rev-vdW-DF2 against r²SCAN+rVV10": {"on_each_member's_sign": {"agree": 2, "disagree": 0}, "on_each_pair's_order": {"agree": 1, "disagree": 0}, "mean_difference": 0.445, "mean_absolute_difference_as_percent_of_the_mean_size": 27.6, "mean_absolute_difference_in_changes_between_members_as_percent_of_their_mean_size": 33.3}, "ωB97M-V against r²SCAN+rVV10": {"on_each_member's_sign": {"agree": 2, "disagree": 0}, "on_each_pair's_order": {"agree": 1, "disagree": 0}, "mean_difference": -0.135, "mean_absolute_difference_as_percent_of_the_mean_size": 8.4, "mean_absolute_difference_in_changes_between_members_as_percent_of_their_mean_size": 8.0}, "RPBE against r²SCAN+rVV10": {"on_each_member's_sign": {"agree": 0, "disagree": 2}, "on_each_pair's_order": {"agree": 0, "disagree": 1}, "mean_difference": 2.14, "mean_absolute_difference_as_percent_of_the_mean_size": 132.8, "mean_absolute_difference_in_changes_between_members_as_percent_of_their_mean_size": 175.9}}}, {"quantity": "the reaction energy, in eV", "methods_and_checks": ["Plane-wave PAW DFT on slabs in the DFT code, with no zero-point terms. A learned potential proposed the structures, r²SCAN+rVV10 converged them, and any other method is a single point on those. This sort of step missed our check against measurements. Against 2 measured activation energies of water's and methanol's sticking on Si(001), with zero-point terms added, r²SCAN+rVV10 was off by 0.45 eV on average (123% of their mean size), and too low in each. On the same structures the error was 0.27 eV (74%) in HSE06-D3(BJ), 0.33 eV (92%) in rev-vdW-DF2, 0.15 eV (40%) in RPBE. An apparent activation energy of sticking is only a rough measure of the saddle's energy from the gas. No precursor was checked. RPBE has no dispersion term, so can put a state that dispersion binds, as it does a large adsorbed molecule, far too high. The methods' agreement is therefore also counted without it."], "members": [{"member": "Cl", "r²SCAN+rVV10": -0.79, "HSE06-D3(BJ)": -1.18, "rev-vdW-DF2": -0.53, "RPBE": 0.63, "ωB97M-V": -0.9}, {"member": "NMe₂", "note": "Its own record lists a doubt. In RPBE another of its products lies lower.", "r²SCAN+rVV10": -1.67, "HSE06-D3(BJ)": -1.99, "rev-vdW-DF2": -1.16, "RPBE": 1.07, "ωB97M-V": -1.8}], "agreement": {"margin": 0.03, "all methods but RPBE": {"on_each_member's_sign": {"agree": 2, "disagree": 0}, "on_each_pair's_order": {"agree": 1, "disagree": 0}}, "all methods": {"on_each_member's_sign": {"agree": 0, "disagree": 2}, "on_each_pair's_order": {"agree": 0, "disagree": 1}}, "HSE06-D3(BJ) against r²SCAN+rVV10": {"on_each_member's_sign": {"agree": 2, "disagree": 0}, "on_each_pair's_order": {"agree": 1, "disagree": 0}, "mean_difference": -0.355, "mean_absolute_difference_as_percent_of_the_mean_size": 28.9, "mean_absolute_difference_in_changes_between_members_as_percent_of_their_mean_size": 8.0}, "rev-vdW-DF2 against r²SCAN+rVV10": {"on_each_member's_sign": {"agree": 2, "disagree": 0}, "on_each_pair's_order": {"agree": 1, "disagree": 0}, "mean_difference": 0.385, "mean_absolute_difference_as_percent_of_the_mean_size": 31.3, "mean_absolute_difference_in_changes_between_members_as_percent_of_their_mean_size": 28.4}, "ωB97M-V against r²SCAN+rVV10": {"on_each_member's_sign": {"agree": 2, "disagree": 0}, "on_each_pair's_order": {"agree": 1, "disagree": 0}, "mean_difference": -0.12, "mean_absolute_difference_as_percent_of_the_mean_size": 9.8, "mean_absolute_difference_in_changes_between_members_as_percent_of_their_mean_size": 2.3}, "RPBE against r²SCAN+rVV10": {"on_each_member's_sign": {"agree": 0, "disagree": 2}, "on_each_pair's_order": {"agree": 0, "disagree": 1}, "mean_difference": 2.08, "mean_absolute_difference_as_percent_of_the_mean_size": 169.1, "mean_absolute_difference_in_changes_between_members_as_percent_of_their_mean_size": 150.0}}}]}